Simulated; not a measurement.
{"fragment": "SiH3SiHSiH3", "formula": "Si3H7", "face": "tetragonal WSi₂(112)", "about": "Part of a network of reactions for the thermal atomic layer deposition of WSi2 on itself. The slab was cut from the crystal at rev-vdW-DF2's lattice (a = 3.226, c = 7.858 Å), and is 8.4 Å thick, with its lowest 57% of atoms held and Si outermost. In rev-vdW-DF2 it had the lowest surface energy of 19 endings of 9 low-index faces that aren't polar, each in its smallest cell, at chemical potentials midway between those of the film's equilibria with its two neighbouring solids. In rev-vdW-DF2's tests of this slab with Cl, CO and an adatom, a finer k-mesh than the energies' moved an energy of adsorption by up to 0.005 eV (0.3%), a wider cell (where the site was the same) by 0.04 eV (2.4%), and more held layers by 0.09 eV (5.5%), where the percentages are of those energies' mean size. Its outer atoms shift off their symmetric places, in patterns that lie within 0.02 eV a cell of one another. The film is taken to be this form of the crystal, though it may grow in another, or be amorphous.", "method": "Plane-wave PAW DFT. rev-vdW-DF2 made the structures and vibrations, from starts that learned potentials proposed, and r²SCAN+rVV10, optB88-vdW and RPBE are single points on those structures. optB88-vdW is close kin to rev-vdW-DF2, so their agreement shows little, and RPBE has no dispersion, so it binds large fragments too weakly. A star marks what is adsorbed. Each fragment is alone in its cell on a clean face, where a film that grows is crowded and rough. Energies are electronic, with no zero-point energy unless they say so. The slab is W24Si60, with its lowest 48 atoms held, in a cell of 1.24 nm² by 27.5 Å, with a dipole correction. Its k-mesh is 2×2 shifted for structures and 3×3 for energies, which are extrapolated from a Gaussian smearing of 0.2 eV. Each energy had a search for lower electronic states. rev-vdW-DF2's also tested for a magnet, and the other methods have spin only where it found one. Free molecules and solids were relaxed in rev-vdW-DF2 too, in cells and meshes of their own, and each method has one cutoff for them and the slab. Atoms count as bonded within 1.22 times the sum of their covalent radii plus 0.1 Å, and hollows of different stacking aren't told apart. Wavenumbers are with the slab held still, so by the reduced mass the stretch of a bond to one of its atoms is too low, by up to about half where that atom is much the lighter.", "search": "The learned potential PET-MAD relaxed 112 starts, which were made by docking it at random sites. It then tried 64 changes to the lowest. Another learned potential relaxed 144 more starts. DFT relaxed 5 of the proposed structures.", "known_errors": ["Against 9 binding energies of H, O and small molecules on Ru, Rh and Ir, derived from measurements, the mean absolute error was 0.33 eV (29% of the mean size) in rev-vdW-DF2, 0.49 (43%) in r²SCAN+rVV10, 0.33 (29%) in optB88-vdW and 0.29 (25%) in RPBE. In rev-vdW-DF2, all of them were too strong. RPBE's error is mostly that of NH₃ and two alkanes, which it binds too weakly or not at all. In rev-vdW-DF2, 7 differences between them of over 0.2 eV (0.61 on average) were 25% off, and 100% had the right sign. So rev-vdW-DF2 missed our pass mark (0.2 eV and 25%, with differences under 50% off and 85% right in sign). Trends between faces are barely tested. No measured case had a halogen, a precursor or a large ligand, or was on Mo or a compound.", "A random 75 early fragments were searched again, about three times as hard and from another seed. In rev-vdW-DF2 that found a state over 0.1 eV lower (3% of a mean formation energy) in 6 of them, by at most 0.8 eV. The larger ones among them had had about 50 to 65 starts on PET-MAD, where later ones have 112."], "first_starts_that_became_something_else_on_PET-MAD": {"SiH3SiSiH3* + H*": 9, "SiH3SiH* + SiH3*": 1}, "formation_energy_eV": {"reaction": "3 SiH4(g) → SiH3SiHSiH3* + 2.5 H2(g)", "rev-vdW-DF2": -1.13, "r²SCAN+rVV10": -1.15, "optB88-vdW": -1.16, "RPBE": -0.31, "range": "0.85 eV, 91% of their mean size (0.03 eV without RPBE)", "signs": "agree"}, "in_rev-vdW-DF2": {"bonded": "Si to 1 Si", "bonds_to_the_slab_Å": {"Si5–Si(s)": [2.35]}, "own_bonds_Å": {"Si1–H2": 1.5, "Si1–H3": 1.5, "Si1–H4": 1.5, "Si1–Si5": 2.35, "Si5–H6": 1.5, "Si5–Si7": 2.35, "Si7–H8": 1.5, "Si7–H9": 1.5, "Si7–H10": 1.5}, "bader_charge_e": 0.01, "bader_charges_e": {"Si1": 1.94, "Si5": 0.66, "Si7": 1.93}, "work_function_eV": {"clean": 4.63, "with_it": 4.58}, "largest_move_of_a_slab_atom_Å": 0.1, "wavenumbers_cm-1": "39 45 49 84 92 117 118 127 253 381 415 433 480 484 534 622 667 823 849 897 904 909 911 2094 2119 2125 2129 2134 2142 2147", "structure_Å": "Si1 0.00 0.00 3.19; H2 0.95 0.92 2.50; H3 0.13 0.21 4.66; H4 0.39 -1.41 2.86; Si5 -2.19 0.42 2.46; H6 -3.11 -0.63 3.02; Si7 -2.93 2.55 3.14; H8 -2.17 3.61 2.40; H9 -4.39 2.71 2.84; H10 -2.72 2.75 4.61; Si(s) -2.18 0.35 0.10"}, "run_times": ["a search for a fragment's poses with the learned potential PET-MAD (94 atoms): 392 s on 16 vCPUs (AMD EPYC).", "relaxations with a learned potential, and not DFT (94 atoms): 7 s on one shared H100.", "rev-vdW-DF2 relaxation of a slab, 6 runs (84 to 94 atoms): 26 to 297 s each on 16 vCPUs (AMD EPYC).", "rev-vdW-DF2 single point on a slab, with a search for lower electronic states, 3 runs (84 to 94 atoms): 15 to 298 s each on 16 vCPUs (AMD EPYC).", "r²SCAN+rVV10 single point on a slab, with a search for lower electronic states, 2 runs (84 to 94 atoms): 90 to 145 s each on 16 vCPUs (AMD EPYC).", "optB88-vdW single point on a slab, with a search for lower electronic states, 2 runs (84 to 94 atoms): 30 to 48 s each on 16 vCPUs (AMD EPYC).", "RPBE single point on a slab, with a search for lower electronic states, 2 runs (84 to 94 atoms): 39 to 41 s each on 16 vCPUs (AMD EPYC, Intel Xeon).", "rev-vdW-DF2 force constants of an adsorbate by finite differences in the DFT code, 2 runs (94 atoms): 374 to 552 s each on 16 vCPUs (AMD EPYC)."]}